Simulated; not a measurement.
{"formula": "Nb5Mo", "space_group": "Cmmm", "property": "core-level shift in X-ray photoemission", "of": {"line": "Mo 3d", "reference": "molybdenum, in space group 229"}, "method": {"name": "r²SCAN without spin–orbit coupling, with a core electron lifted to the Fermi level on one atom in a supercell of 54 atoms, and the valence electrons relaxed (ΔSCF). Our own script subtracts the reference crystal's result", "program": "VASP 6.6.1", "known_error": "In our tests on 43 lines of metals it missed the measured shifts by 0.3 eV on average, and Pd's and Pt's in intermetallics were about 0.6 too high."}, "notes": ["A positive shift is a higher binding energy than the reference's. The initial-state part is from the level's depth in the ground state, and the screening part is positive where the hole is screened less well than in the reference. Satellites, vibrations and surfaces are left out.", "The level's depth is from the crystal's own cell, and the screening part from two runs of the supercell with the same settings, with the hole and without. There the hole's atom is a species of its own, and the others may have softer PAW files.", "The reference was calculated at its measured structure."], "caution": "The crystal's structure or ground state is in some doubt; see the notes after the results.", "structure": {"cell": {"a": 4.602, "b": 14.012, "c": 3.266}, "sites": [["Nb", "2a", 0, 0, 0], ["Nb", "4i", 0, 0.3384, 0], ["Nb", "4j", 0, 0.1678, 0.5], ["Mo", "2c", 0.5, 0, 0.5]], "relaxed_in": "r²SCAN", "starting_structure": "a calculated one from the Alexandria database"}, "values": {"binding_energy_from_the_fermi_level_eV": 226.94, "binding_energy_shift_eV": -0.96, "initial_state_part_eV": -0.89, "screening_part_eV": -0.07, "counted_from": "the Fermi level", "reference_counted_from": "the Fermi level"}, "ground_state": {"method": "r²SCAN", "program": "our DFT code", "energy_above_hull_meV_per_atom": 13, "magnetic_order": "none"}, "notes_on_the_results": {"notes": ["The remaining notes are on the crystal's structure and ground state.", "Another structure of this formula, one from Alexandria in space group P4/mmm, lies 6 meV per atom below the crystal."]}, "run_times": {"this_property": ["VASP, r²SCAN ground state with its core levels, 2 runs: 26 s (1 atom, 24×24×24 k-mesh) and 2.2 min (6 atoms, 864 k-points) on 16 vCPUs (AMD EPYC).", "VASP, r²SCAN ΔSCF core-level binding energy from a ground state and a core-hole run, 2 runs: 4.3 min (27 atoms, 4×4×4 k-mesh) and 20 min (54 atoms, 32 k-points) on 16 vCPUs.", "Together these used 7.1 vCPU-hours.", "Its runs, timed or not, include those on its reference."]}}